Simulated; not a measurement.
{"material": "amorphous Si₇₉C₂₁ at 2.390 g/cm³", "family": "covalent amorphous films", "design": {"base": "Si", "second": "C", "second_percent": 21, "third": null, "third_percent": 0, "fourth": null, "fourth_percent": 0, "packing": 99}, "nominal_atomic_percent": {"C": 21.0, "Si": 79.0}, "method": "One cell of this glass, which learned potentials quenched from the melt and DFT then relaxed. One cell's values scatter about the glass's. Springs hindered gas molecules from forming while it was hot, and where there is Si they also hinder any O from bonding to C or H. The density is an input. So fast a quench leaves far more dangling bonds than a real film has, and the composition may really crystallise or unmix. VASP then calculated the cells in r²SCAN+rVV10 at one k-point, without spin. A cell counts as relaxed if no force is over 0.15 eV/Å. A learned potential proposes how the ions follow a strain or a field, and directions in which it slides are pinned. That can leave one cell's modulus a fifth too high. The moduli are Voigt's averages, an upper bound. Neighbours are counted within 0.4 Å of the sum of their covalent radii but not across four-membered rings, and their means are over the atoms other than hydrogen. The mean bond length averages each kind of bond's median, and leaves out bonds to hydrogen. The formation energy is from the elements' crystals and molecules, whose runs had their own cutoff and k-meshes, with no correction. The electrons' responses are plain r²SCAN's. The spectrum is of independent electrons on a finer mesh, with the empty bands raised by HSE06's shift. The index is at 633 nm, from ε∞ in a finite field, with that spectrum's dispersion. A defect's absorption can pull a cell's index below √ε∞.", "check_against_measurements": {"summary": "Against measurements on deposited films, at their measured densities, this method's mean error, and its root-mean-square error in a change, were: Young's modulus 15% high and 31% (9 cases, and 4 with no value); index 31% high and 76% (10 cases, and 7 with no value); dielectric constant κ 4% low and 23% (13 cases, and 1 with no value). Over amorphous materials of all sorts, they were 1% high and 2% for 50 bond lengths, and 1% high and 13% for 53 coordination numbers. The index did no better than predicting no change. No formation energy or thermal conductivity was compared.", "properties": {"Young's modulus": {"bar": "missed, with an error in a change of 31%, against a bar of 22% and 143% for predicting no change", "least_change_taken_as_resolved": "37%"}, "dielectric constant κ": {"bar": "missed, with an error in a change of 23%, against a bar of 15% and 40% for predicting no change", "least_change_taken_as_resolved": "27%"}, "mean bond length": {"bar": "missed, with an error in a change of 2.7% among films, against a bar of 2% and 22% for predicting no change", "least_change_taken_as_resolved": "4%"}, "mean coordination number": {"bar": "missed, with an error in a change of 13% (15% among films), against a bar of 10% and 69% for predicting no change", "least_change_taken_as_resolved": "17%"}}, "failed": {"refractive index": "an error in a change of 76%, against a bar of 3.5% and 18% for predicting no change"}}, "atoms_in_the_cell": {"C": 21, "Si": 79}, "density_g_per_cm3": 2.39, "youngs_modulus_gpa": 144.621, "mean_coordination": 3.94, "mean_bond_length_angstrom": 2.207, "formation_energy_ev_per_atom": 0.255, "pressure_gpa": -5.303, "bulk_modulus_gpa": 77.022, "shear_modulus_gpa": 60.916, "failures": [], "structure_from_the_learned_potential": {"cubic_cell_side_angstrom": 11.974, "positions_angstrom": {"C": [[11.425, 4.377, 0.185], [5.777, 9.86, 11.783], [1.296, 7.616, 2.487], [5.992, 7.405, 1.436], [1.614, 7.178, 7.061], [3.578, 9.471, 1.875], [8.409, 9.109, 0.878], [0.967, 9.467, 11.675], [3.811, 7.866, 4.637], [1.392, 5.605, 4.884], [1.954, 4.652, 2.032], [10.958, 5.737, 2.862], [11.299, 7.92, 5.054], [10.81, 5.526, 6.86], [10.915, 7.368, 0.175], [1.79, 6.407, 11.597], [8.322, 7.501, 3.501], [10.7, 8.988, 2.726], [4.503, 5.782, 6.404], [8.456, 5.597, 1.106], [6.475, 10.047, 2.916]], "Si": [[0.052, 0.746, 1.422], [7.773, 2.479, 11.369], [11.378, 0.083, 4.357], [8.005, 10.678, 1.994], [0.344, 8.796, 3.621], [8.909, 5.857, 6.466], [11.483, 10.767, 0.131], [5.437, 9.145, 1.554], [10.387, 5.726, 1.004], [8.094, 4.446, 2.724], [0.794, 7.706, 0.494], [4.365, 9.133, 10.824], [10.921, 3.777, 6.037], [8.12, 11.145, 9.803], [10.83, 2.603, 0.6], [6.638, 9.052, 6.299], [5.258, 6.016, 0.524], [2.321, 0.995, 1.809], [1.453, 10.756, 4.456], [0.163, 6.59, 6.006], [11.228, 5.7, 8.77], [3.51, 6.822, 11.128], [7.77, 7.364, 1.672], [10.429, 1.827, 2.936], [6.317, 2.683, 6.623], [7.127, 5.519, 9.428], [3.273, 11.08, 2.946], [1.341, 4.694, 0.265], [5.439, 6.96, 5.261], [0.427, 9.261, 9.798], [2.843, 6.59, 5.75], [3.158, 0.238, 11.738], [2.703, 9.968, 0.176], [10.877, 11.377, 6.61], [7.571, 6.045, 4.416], [5.421, 11.182, 4.03], [7.196, 0.894, 1.129], [1.73, 3.152, 10.388], [10.237, 4.109, 3.667], [10.619, 7.536, 10.229], [7.944, 4.078, 7.675], [9.852, 2.183, 10.236], [4.377, 9.535, 5.484], [3.187, 0.729, 7.67], [8.532, 8.039, 7.298], [11.432, 3.917, 10.292], [3.156, 7.814, 2.793], [1.237, 3.694, 5.182], [4.629, 3.673, 3.464], [10.235, 9.19, 5.977], [10.239, 8.979, 0.941], [5.539, 0.912, 7.951], [4.612, 3.98, 5.783], [1.524, 6.073, 8.59], [8.276, 7.671, 9.638], [2.777, 2.945, 6.8], [6.972, 1.165, 4.87], [1.976, 0.837, 9.726], [4.854, 5.789, 8.325], [7.506, 9.366, 11.212], [10.305, 11.867, 10.308], [0.891, 5.86, 3.059], [0.036, 11.461, 8.845], [2.023, 8.691, 8.088], [4.036, 7.883, 8.993], [2.981, 4.293, 8.754], [7.105, 11.116, 7.64], [3.693, 5.479, 2.197], [7.231, 4.811, 11.776], [9.609, 2.416, 7.65], [9.791, 10.366, 3.63], [2.356, 3.077, 3.035], [6.722, 2.479, 2.885], [2.557, 10.57, 6.61], [10.2, 7.375, 3.586], [7.611, 9.127, 4.151], [8.716, 0.467, 6.529], [6.536, 0.953, 10.057], [5.491, 11.776, 11.77]]}}, "structure_relaxed_by_dft": {"cubic_cell_side_angstrom": 11.974, "positions_angstrom": {"C": [[11.449, 4.396, 0.165], [5.768, 9.843, 11.792], [1.316, 7.592, 2.406], [5.997, 7.387, 1.486], [1.605, 7.122, 7.247], [3.577, 9.477, 1.895], [8.424, 9.085, 0.876], [0.966, 9.491, 11.651], [3.768, 7.853, 4.689], [1.394, 5.632, 4.907], [1.971, 4.705, 1.967], [10.969, 5.734, 2.862], [11.348, 7.929, 5.059], [10.796, 5.507, 6.874], [10.939, 7.357, 0.142], [1.812, 6.392, 11.198], [8.347, 7.519, 3.515], [10.723, 8.98, 2.721], [4.489, 5.804, 6.511], [8.471, 5.595, 1.129], [6.467, 10.042, 2.916]], "Si": [[0.046, 0.758, 1.413], [7.748, 2.477, 11.345], [11.432, 0.087, 4.372], [7.997, 10.649, 1.981], [0.381, 8.776, 3.567], [8.894, 5.844, 6.491], [11.466, 10.761, 0.134], [5.438, 9.133, 1.561], [10.407, 5.73, 0.994], [8.072, 4.473, 2.753], [0.826, 7.684, 0.375], [4.343, 9.08, 10.837], [10.919, 3.753, 6.007], [8.077, 11.135, 9.788], [10.846, 2.63, 0.623], [6.678, 9.131, 6.287], [5.273, 6.016, 0.525], [2.314, 1.0, 1.838], [1.468, 10.722, 4.452], [0.175, 6.597, 6.074], [11.161, 5.645, 8.788], [3.68, 6.796, 10.928], [7.783, 7.376, 1.681], [10.244, 1.727, 2.9], [6.307, 2.687, 6.632], [7.092, 5.514, 9.463], [3.299, 11.08, 2.967], [1.369, 4.676, 0.171], [5.398, 6.942, 5.312], [0.461, 9.272, 9.782], [2.816, 6.573, 5.863], [3.146, 0.232, 11.76], [2.708, 9.969, 0.171], [10.894, 11.383, 6.614], [7.576, 6.081, 4.447], [5.454, 11.182, 4.05], [7.185, 0.905, 1.131], [1.702, 3.08, 10.368], [10.235, 4.077, 3.635], [10.606, 7.543, 10.195], [7.909, 4.079, 7.708], [9.831, 2.15, 10.244], [4.335, 9.523, 5.484], [3.166, 0.725, 7.656], [8.53, 8.029, 7.275], [11.394, 3.874, 10.294], [3.16, 7.815, 2.81], [1.233, 3.705, 5.177], [4.592, 3.714, 3.475], [10.255, 9.194, 5.959], [10.263, 8.97, 0.932], [5.512, 0.916, 7.956], [4.609, 4.012, 5.823], [1.466, 6.03, 8.943], [8.259, 7.692, 9.629], [2.75, 2.948, 6.794], [7.0, 1.192, 4.867], [1.962, 0.781, 9.72], [4.768, 5.837, 8.511], [7.497, 9.358, 11.221], [10.269, 11.833, 10.299], [0.896, 5.869, 3.041], [0.009, 11.445, 8.846], [2.09, 8.718, 8.109], [4.322, 8.203, 8.749], [2.959, 4.23, 8.766], [7.089, 11.14, 7.618], [3.716, 5.52, 2.17], [7.239, 4.818, 11.79], [9.582, 2.409, 7.651], [9.836, 10.355, 3.648], [2.338, 3.109, 2.994], [6.674, 2.509, 2.89], [2.528, 10.572, 6.613], [10.224, 7.371, 3.596], [7.651, 9.162, 4.135], [8.723, 0.481, 6.516], [6.488, 0.952, 10.068], [5.477, 11.761, 11.791]]}}, "run_times": ["melt and quenches on learned NEPs in LAMMPS, and an anneal on PET-MAD-S 1.6, 6 runs (100 atoms): 3,380 to 8,695 s each on 4 vCPUs (AMD EPYC).", "r²SCAN+rVV10 relaxation in VASP, 6 runs (100 atoms): 444 to 670 s each on 16 vCPUs (AMD EPYC, Intel Xeon).", "r²SCAN response to a field in VASP, with no result, 3 runs: 85 to 135 s each on 16 vCPUs (AMD EPYC).", "r²SCAN+rVV10 elastic constants in VASP, 6 runs (100 atoms): 587 to 1,336 s each on 16 vCPUs (AMD EPYC, Intel Xeon).", "HSE06 levels in VASP, 4 runs (100 atoms): 150 to 177 s each on 16 vCPUs (AMD EPYC).", "r²SCAN optical spectrum in VASP, 4 runs (100 atoms): 407 to 1,300 s each on 16 vCPUs (AMD EPYC).", "r²SCAN response to a field in VASP (100 atoms): 2,053 s on 16 vCPUs (Intel Xeon).", "r²SCAN+rVV10 force constants in VASP (100 atoms): 969 s on 16 vCPUs (Intel Xeon)."]}